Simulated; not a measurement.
{"material": "amorphous C₉₁H₉ at 2.276 g/cm³", "nominal_atomic_percent": {"C": 91.0, "H": 9.0}, "how_its_cells_were_made": "Learned potentials (NEPs) cooled 6 melts of about 110 atoms (starting temperature 4000 K) at 140 to 560 K/ps, at the stated density. Of several coolings of each, the amorphous one of lowest energy was annealed by the learned potential PET-MAD. The amorphous ones were 3 from NEP89. VASP, in r²SCAN+rVV10 without spin, then relaxed each glass's atoms at 0 K. Springs hindered gas molecules from forming while it was hot. The density is an input. So fast a quench leaves far more dangling bonds than a real film has, and the composition may really crystallise or unmix.", "cell": "Number 2 of 3. One cell's values scatter about the glass's.", "atoms_in_the_cell": {"C": 100, "H": 10}, "structure": {"method": "A learned potential's quench, last relaxed in r²SCAN+rVV10 by our DFT code.", "cubic_cell_side_angstrom": 9.596, "positions_angstrom": {"C": [[1.32, 4.78, 5.29], [6.11, 5.77, 9.49], [8.23, 3.59, 7.52], [0.48, 6.63, 2.14], [1.05, 4.92, 0.0], [7.03, 8.29, 7.21], [1.66, 3.08, 8.36], [0.58, 5.37, 1.34], [8.78, 7.51, 3.95], [5.44, 0.65, 5.4], [1.14, 7.14, 6.67], [2.54, 8.99, 4.2], [3.29, 5.1, 3.88], [6.45, 3.22, 5.56], [5.2, 3.85, 2.27], [6.74, 7.07, 9.34], [9.35, 3.12, 1.77], [2.99, 5.33, 2.31], [2.57, 7.31, 0.5], [5.45, 6.05, 5.11], [4.1, 7.67, 2.24], [7.53, 7.3, 8.15], [5.88, 9.03, 7.52], [6.67, 4.71, 8.79], [7.84, 0.03, 5.25], [7.09, 1.96, 1.66], [0.0, 1.24, 0.04], [0.09, 8.59, 4.05], [0.04, 2.6, 0.42], [4.12, 1.29, 1.47], [5.01, 5.87, 0.79], [4.14, 2.62, 4.83], [2.95, 6.44, 9.01], [8.89, 4.6, 1.63], [3.13, 1.44, 2.51], [1.87, 8.49, 0.26], [0.01, 6.23, 6.83], [7.24, 0.67, 1.0], [5.08, 7.18, 1.31], [8.4, 6.21, 7.73], [7.87, 2.91, 3.7], [1.69, 3.46, 5.01], [9.23, 0.13, 4.78], [2.53, 4.15, 8.03], [4.73, 5.44, 4.0], [5.1, 2.53, 8.93], [1.65, 8.31, 7.38], [6.81, 0.92, 5.03], [5.06, 0.11, 6.62], [2.83, 6.9, 2.01], [0.96, 0.78, 8.69], [1.39, 8.43, 3.46], [7.62, 3.88, 6.19], [7.03, 2.29, 4.61], [6.79, 6.32, 4.64], [2.75, 8.86, 6.65], [2.26, 5.75, 4.88], [8.2, 4.32, 4.02], [0.37, 1.24, 5.01], [7.89, 4.93, 8.09], [6.32, 3.3, 8.69], [6.18, 9.36, 1.04], [2.73, 8.24, 5.34], [4.36, 1.29, 4.6], [4.91, 2.18, 0.63], [1.85, 1.72, 8.11], [2.96, 3.36, 4.19], [0.96, 2.33, 5.17], [1.67, 4.64, 2.08], [2.45, 2.62, 2.92], [5.93, 2.72, 1.55], [3.75, 3.82, 7.52], [5.69, 4.84, 3.22], [4.21, 4.76, 1.42], [8.66, 0.23, 0.69], [2.18, 5.3, 8.82], [1.35, 3.35, 2.34], [2.03, 6.97, 5.52], [1.37, 8.95, 8.66], [3.64, 0.25, 7.08], [8.22, 2.45, 2.46], [4.63, 4.48, 6.62], [9.02, 6.54, 3.01], [7.0, 5.31, 3.57], [0.75, 3.54, 9.29], [7.71, 7.31, 4.92], [4.95, 0.17, 1.72], [5.11, 3.38, 5.71], [8.35, 5.25, 2.88], [7.53, 8.35, 5.85], [4.94, 5.77, 6.34], [7.33, 2.62, 8.13], [8.53, 4.5, 5.42], [3.5, 0.38, 3.59], [4.12, 2.46, 7.9], [3.21, 1.39, 7.74], [0.1, 5.15, 5.92], [6.12, 7.94, 0.7], [4.29, 8.98, 2.68], [1.56, 7.4, 2.57]], "H": [[9.26, 3.31, 7.37], [7.32, 1.57, 7.88], [4.53, 3.23, 2.85], [9.09, 9.49, 1.65], [8.64, 8.93, 0.07], [8.2, 4.66, 0.79], [3.64, 6.76, 8.24], [3.75, 4.14, 0.66], [1.71, 9.15, 1.11], [5.44, 8.87, 8.49]]}}, "density": {"method": "It's an input.", "g_per_cm3": 2.28}, "pressure": {"method": "The static pressure at that density, in r²SCAN+rVV10 by our DFT code.", "known_error": "It was within 1.5 GPa of VASP's in 19 films. It depends on the quench, and isn't a prediction of a deposited film's stress.", "gpa": 2.6}, "thermal_conductivity": {"method": "Calculated by the harmonic theory of Allen and Feldman, in r²SCAN+rVV10 without spin, by our plane-wave PAW DFT code. That relaxed the cell's atoms again at its volume, to 0.003 eV/Å, and found its force constants by perturbation theory, at 500 eV and the k-point (¼, ¼, ¼). They were interpolated to 4×4×4 wavevectors. The long-ranged forces of the Born charges are left out in this cell, where the filled and empty levels at that k-point, which may be a defect's, lie within 0.5 eV, and the levels there are smeared by 0.05 eV. A mode's diffusivity sums its couplings to the others by the heat flux, and we gave that sum's delta function a Gaussian's standard deviation of 2.6 meV, which is four spacings of the lower half of the modes. The modes have Bose–Einstein statistics, and the structure is frozen at every temperature. Anharmonicity, the long free paths of sound waves, any electrons' heat and a film's interfaces are left out.", "known_error": "It failed its check, and can read far too low. For 17 films of silicon nitride, silicon and carbon at room temperature, it gave a median 0.7 of the measured value, and 0.4 to 1.0 for eight in ten. It told them apart no better than one constant does. Hydrogenated silicon came out at a third of the measured value, and a bulk diamond-like carbon at under a tenth. Three carbon films read 0.8 to 1.5 at room temperature, and 0.4 to 0.9 at 100 K.", "cautions": ["Some of these results are doubtful; see the notes after them."], "at_300_k_w_per_m_k": 1.62, "along_x_y_and_z_at_300_k_w_per_m_k": [1.83, 1.82, 1.21], "by_temperature_w_per_m_k": {"100 K": 0.423, "150 K": 0.753, "200 K": 1.08, "250 K": 1.37, "300 K": 1.62, "400 K": 2.01, "500 K": 2.28, "600 K": 2.46}, "notes_on_the_results": {"cautions": ["In this cell, halving or doubling the Gaussian changes the value at 100 K by 15%."]}}, "notes_on_the_results": {"remarks": ["3 of the 6 melts ended with crystallites or stacked layers, and are left out."]}, "run_times": ["r²SCAN+rVV10 relaxation, perturbation theory and Allen–Feldman sums in our DFT code (110 atoms): 388 s on 16 vCPUs (AMD EPYC)."]}